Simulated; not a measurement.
{"formula": "SiCl4", "space_group": "P2_1/c", "property": "band gap", "method": {"name": "HSE06, without phonons or spin–orbit coupling, but for the values that name the coupling", "program": "dft", "known_error": "In our tests on crystals of molecules or rare-gas atoms, HSE06's gap was 2 to 4.6 eV narrower than our G₀W₀'s and 3.8 narrower than one measured band gap, though 0.3 above one edge of absorption."}, "notes": ["Coordinates of k are in the reciprocal axes of the conventional cell."], "values": {"band_gap_eV": 7.09, "gap_type": "indirect", "valence_top_at": "zone-boundary point k = (0.5, 0, 0)", "conduction_bottom_at": "Γ", "least_direct_gap_eV": 7.17, "least_direct_gap_at": "Γ", "band_gap_with_spin_orbit_eV": 7.08}, "structure": {"cell": {"a": 9.422, "b": 6.268, "c": 9.489, "beta": 102.29}, "sites": [["Si", "4e", 0.2485, 0.0746, 0.3615], ["Cl", "4e", 0.075, 0.0715, 0.1941], ["Cl", "4e", 0.1969, 0.5768, 0.0319], ["Cl", "4e", 0.3065, 0.1206, 0.9159], ["Cl", "4e", 0.4166, 0.5775, 0.8034]], "relaxed_in": "r²SCAN+rVV10", "starting_structure": "a calculated one from the Materials Project"}, "ground_state": {"method": "r²SCAN+rVV10", "program": "dft", "energy_above_hull_meV_per_atom": 0, "band_gap_eV": 6.21, "magnetic_order": "none"}, "notes_on_the_results": {"notes": ["The gap with spin–orbit coupling is HSE06's, less the 0.01 eV that the coupling takes from the gap in r²SCAN on this structure."]}, "run_times": {"this_property": ["HSE06 single point with band energies (20 atoms, 12 k-points, bands at 7 k-points): 20 s on 16 vCPUs (AMD EPYC).", "r²SCAN single point (20 atoms, 18 k-points): 12 s on 4 vCPUs (AMD EPYC).", "r²SCAN single point (20 atoms, 72 k-points): 9 s on 16 vCPUs (AMD EPYC).", "r²SCAN single point with band energies, 2 runs (20 atoms, 18 k-points): 8 s (bands at 25 k-points) and 13 s (bands at 73 k-points) on 16 vCPUs (AMD EPYC).", "r²SCAN+SOC single point with band energies (20 atoms, 18 k-points, with a search for the band edges over many further k-points): 19 s on 16 vCPUs (AMD EPYC).", "Together these used 19 vCPU-minutes.", "Of these, the runs added for a study of the band edges with spin–orbit coupling (methods run: r²SCAN, r²SCAN+SOC) used 14 vCPU-minutes.", "A calculation may also rest on runs that weren't added for it."]}}